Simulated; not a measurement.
{"material": "amorphous Al₇₉Zr₂₁ oxide", "nominal_atomic_percent": {"Al": 30.33, "O": 61.61, "Zr": 8.06}, "how_its_cells_were_made": "The learned potential PET-MAD-S 1.6 cooled 6 melts of about 99 atoms (starting temperature 3500 to 4100 K) at 76 to 90 K/ps, with its pressure corrected to DFT's, to 45% of their starting temperature, and then to 300 K in a few ps. VASP, in r²SCAN+rVV10 without spin, then relaxed each glass's atoms and volume at 0 K. Springs kept the hot anions from pairing. So fast a quench leaves more disorder than a real glass has, and the composition may really crystallise or unmix.", "cell": "Number 1 of 6. One cell's values scatter about the glass's.", "atoms_in_the_cell": {"Al": 30, "O": 61, "Zr": 8}, "structure": {"method": "A learned potential's quench, last relaxed in r²SCAN+rVV10 by our DFT code.", "cubic_cell_side_angstrom": 10.44, "positions_angstrom": {"Al": [[10.37, 4.54, 9.69], [0.18, 1.56, 0.02], [7.03, 3.37, 5.6], [3.88, 1.57, 1.72], [9.68, 7.93, 6.7], [3.2, 9.48, 1.86], [10.03, 4.75, 4.2], [3.04, 1.97, 9.13], [3.31, 10.24, 6.6], [2.37, 3.7, 4.25], [8.37, 5.84, 6.24], [6.05, 2.36, 8.05], [9.36, 7.32, 9.32], [5.49, 6.99, 2.03], [5.16, 3.95, 2.63], [6.83, 2.05, 0.52], [3.16, 6.74, 3.06], [7.66, 3.16, 2.86], [1.26, 8.39, 4.89], [1.75, 0.76, 4.18], [8.26, 10.04, 9.25], [9.31, 0.97, 2.68], [5.76, 4.8, 10.28], [3.3, 2.83, 6.58], [5.25, 10.33, 9.77], [10.21, 3.28, 6.65], [3.82, 7.88, 8.21], [1.99, 7.14, 0.19], [3.28, 5.22, 9.12], [1.91, 5.94, 6.08]], "O": [[0.32, 7.53, 10.31], [5.1, 3.12, 6.71], [10.11, 3.71, 8.26], [6.9, 0.48, 10.1], [2.63, 9.17, 7.83], [0.86, 7.36, 6.3], [8.89, 3.95, 5.6], [8.14, 1.85, 4.05], [9.39, 6.32, 4.8], [8.26, 2.04, 1.57], [6.68, 4.27, 1.57], [6.27, 6.43, 0.54], [2.92, 0.54, 2.83], [2.91, 2.36, 0.48], [6.55, 3.22, 9.59], [0.32, 3.28, 0.47], [9.47, 7.23, 2.34], [7.82, 7.6, 6.08], [1.23, 8.79, 3.17], [3.33, 4.52, 5.53], [4.94, 7.42, 6.72], [2.48, 2.17, 5.05], [2.46, 6.9, 4.62], [2.17, 6.22, 1.73], [1.08, 4.26, 3.2], [9.06, 5.63, 10.23], [8.38, 8.53, 10.15], [0.07, 0.53, 1.39], [6.29, 3.59, 4.0], [9.86, 9.17, 5.37], [10.02, 8.89, 8.14], [6.95, 7.17, 2.95], [2.03, 8.87, 0.77], [8.85, 9.69, 2.75], [2.98, 3.56, 8.27], [7.74, 10.07, 7.53], [4.16, 8.11, 2.45], [6.81, 5.05, 6.26], [2.74, 1.29, 7.35], [7.27, 9.74, 4.9], [1.56, 1.03, 9.47], [0.07, 1.15, 3.98], [4.62, 5.68, 2.92], [2.95, 6.12, 7.5], [4.9, 10.29, 6.05], [9.58, 0.76, 9.28], [8.84, 4.49, 2.88], [1.58, 5.26, 9.91], [3.46, 3.33, 2.82], [10.31, 1.47, 6.67], [0.86, 4.45, 5.69], [2.05, 9.93, 5.4], [4.03, 4.62, 0.34], [7.36, 2.08, 6.78], [3.45, 7.04, 9.71], [5.14, 5.26, 8.62], [5.51, 2.21, 1.74], [5.24, 9.0, 8.66], [4.32, 10.42, 0.82], [4.77, 1.38, 8.91], [9.21, 6.46, 7.72]], "Zr": [[8.62, 0.63, 5.6], [8.39, 8.16, 4.0], [2.11, 4.14, 1.26], [8.14, 5.96, 1.56], [0.76, 0.08, 7.93], [0.03, 8.86, 1.51], [6.27, 9.02, 6.63], [4.88, 5.4, 6.69]]}}, "density": {"method": "The volume that VASP's r²SCAN+rVV10 gave after the learned potential's quench.", "known_error": "It was 4% from the measured density (root mean square) in 45 oxide glasses and dense films.", "g_per_cm3": 3.67}, "thermal_conductivity": {"method": "Calculated by the harmonic theory of Allen and Feldman, in r²SCAN+rVV10 without spin, by our plane-wave PAW DFT code. That relaxed the cell's atoms again at its volume, to 0.003 eV/Å, and found its force constants by perturbation theory, at 500 eV and Γ. They were interpolated to 4×4×4 wavevectors, with the long-ranged forces of the Born charges. A mode's diffusivity sums its couplings to the others by the heat flux, and we gave that sum's delta function a Gaussian's standard deviation of 1.5 meV, which is four spacings of the lower half of the modes. The modes have Bose–Einstein statistics, and the structure is frozen at every temperature. Anharmonicity, the long free paths of sound waves, any electrons' heat and a film's interfaces are left out.", "known_error": "It usually reads low, and it failed its check on films. For about 55 bulk oxide glasses at room temperature, it gave a median 0.8 of the measured value, and 0.65 to 1.1 for eight in ten. About a quarter of those were measured as diffusivities, which we multiplied by our own heat capacities. For 19 oxide and nitride films the median was 0.8 too, but that range was 0.5 to 1.6, and it predicted the changes between one laboratory's films no better than assuming none. In–Zn and In–Ga–Zn oxides read 0.45 to 0.75, and no oxide of Hf or Zr could be checked. Other temperatures are nearly unchecked, and the cold values can be much lower still, as Si₃N₄'s was at 100 K.", "at_300_k_w_per_m_k": 1.24, "along_x_y_and_z_at_300_k_w_per_m_k": [1.14, 1.32, 1.25], "by_temperature_w_per_m_k": {"100 K": 0.5, "150 K": 0.767, "200 K": 0.973, "250 K": 1.13, "300 K": 1.24, "400 K": 1.38, "500 K": 1.46, "600 K": 1.51}}, "dielectric_response": {"method": "Perturbation theory in r²SCAN+rVV10 by our DFT code, on a shifted 2×2×2 mesh, with the ions' part from the harmonic modes at Γ. One soft mode can dominate that part in a cell.", "known_error": "These weren't themselves checked against measurements. In 356 oxide cells both constants were a median 2% above those of a method in VASP, whose static constant erred by about 25% against measured oxides. That one was 1.6 to 1.8 times too high for five of nine films with much La or Zr, and only 0.4 to 0.6 of the four highest measured constants, those of Nb₂O₅, SrTa₂O₆, LaLuO₃ and a bismuth borate.", "electronic_dielectric_constant": 3.18, "static_dielectric_constant": 13.7, "mean_born_charges_e": {"Al": 2.84, "O": -2.0, "Zr": 4.57}}, "run_times": ["r²SCAN+rVV10 relaxation, perturbation theory with a field and Allen–Feldman sums in our DFT code (99 atoms): 364 s on 16 vCPUs (AMD EPYC)."]}